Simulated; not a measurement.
{"formula": "LiSeH·H2O", "space_group": "C2/m", "property": "effective masses", "method": {"name": "r²SCAN+rVV10 without spin–orbit coupling or phonons, as the bare bands' conductivity masses, averaged over each edge's carriers at 300 K", "program": "The DFT code and BoltzTraP2 26.3.1", "known_error": "In our tests against HSE06 with spin–orbit coupling, r²SCAN's mean masses were 8% off for the electrons of 12 semiconductors and 13% off for the holes of nine, which were mostly too light."}, "notes": ["A carrier's mass is the harmonic mean over directions.", "The distance to the next band is the least at one k-point, among the states within 0.1 eV of the edge.", "The remaining notes are on the crystal's structure and ground state.", "The gap in r²SCAN+rVV10 is typically 20 to 30% too narrow, by our tests."], "values": {"electron_mass_mₑ": 0.41, "electron_masses_by_direction_mₑ": {"at 6° from the normal to the ab plane": 0.29, "along b": 0.49, "at 6° from a": 0.56}, "electron_density_of_states_mass_mₑ": 0.41, "effective_density_of_conduction_states_at_300_K_per_cm3": 6.7e+18, "conduction_bottom_at": "Γ", "distance_to_the_next_conduction_band_eV": 0.59, "hole_mass_mₑ": 1.5, "hole_masses_by_direction_mₑ": {"at 24° from the normal to the ab plane": 0.88, "at 3° from [10−1]": 1.5, "along b": 3.9}, "hole_density_of_states_mass_mₑ": 2.0, "effective_density_of_valence_states_at_300_K_per_cm3": 6.8e+19, "valence_top_at": "Γ", "distance_to_the_next_valence_band_eV": 0.15}, "structure": {"cell": {"a": 9.033, "b": 9.227, "c": 3.718, "beta": 103.25}, "sites": [["Li", "4g", 0, 0.1687, 0], ["O", "4h", 0, 0.263, 0.5], ["H", "4i", 0.2906, 0, 0.8236], ["H", "8j", 0.0877, 0.3297, 0.5735], ["Se", "4i", 0.2357, 0, 0.1668]], "relaxed_in": "r²SCAN+rVV10", "starting_structure": "a calculated one, made by putting other elements into a structure from the Materials Project or the Crystallography Open Database and relaxing it with the learned potential PET-OMat"}, "ground_state": {"method": "r²SCAN+rVV10", "program": "dft", "energy_above_hull_meV_per_atom": 0, "magnetic_order": "none"}, "run_times": {"this_property": ["r²SCAN+rVV10 single point with band energies, 5 runs (12 atoms, 75 k-points): from 4 s (bands at 102 k-points) to 10 s (bands at 320 k-points) on 16 vCPUs, summing to 39 s.", "BoltzTraP2, band interpolation and Boltzmann transport (12 atoms, 4 bands, 616 irreducible k-points): 10 s on 4 vCPUs (AMD EPYC).", "Together these used 11 vCPU-minutes."]}}